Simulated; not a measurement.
{"formula": "BaRh2Ga2", "space_group": "Fddd", "property": "plasma frequency and Fermi velocity", "method": {"name": "r²SCAN", "program": "The DFT code and BoltzTraP2 26.3.1", "known_error": "In our tests on 28 metals, its plasma frequencies missed the measured ones by 13% in the median and were mostly too high, most of all in the magnets Fe and FeSn, at 1.7 and 2.6 times the measured."}, "notes": ["BoltzTraP2 interpolated the bands from 8007 irreducible k-points. The sums over the Fermi surface are at 300 K, without spin–orbit coupling. The plasma frequency is Drude's, unscreened. All electrons are taken to have one mean free path λ, which isn't calculated. Correlations that make electrons heavier are left out."], "caution": "Some of these results are doubtful; see the notes after them.", "values": {"plasma_frequency_eV": 0.83, "rms_fermi_velocity_1e5_m_per_s": 3.42, "resistivity_times_mean_free_path_1e-16_ohm_m2": 273, "lowest_plasma_frequency_eV": 0.66, "highest_plasma_frequency_eV": 0.94, "resistivity_times_mean_free_path_along_best_axis_1e-16_ohm_m2": 220, "resistivity_times_mean_free_path_along_worst_axis_1e-16_ohm_m2": 375}, "structure": {"origin_choice": 2, "cell": {"a": 6.045, "b": 10.695, "c": 13.329}, "sites": [["Ba", "8a", 0.125, 0.125, 0.125], ["Rh", "16g", 0.125, 0.125, 0.5051], ["Ga", "16f", 0.125, 0.449, 0.125]], "relaxed_in": "r²SCAN", "starting_structure": "a calculated one, made by putting other elements into a structure from the Materials Project or the Crystallography Open Database and relaxing it with the learned potential PET-OMat"}, "ground_state": {"method": "r²SCAN", "program": "dft", "energy_above_hull_meV_per_atom": 0, "magnetic_order": "none"}, "notes_on_the_results": {"notes": ["The plasma frequency is 0.94 eV along c, 0.86 along b and 0.66 along a, with a root mean square of 0.83. On their own k-mesh, these sums have 0.048 states per eV and atom at the Fermi level.", "The resistivity times λ is 220 × 10⁻¹⁶ Ω m² along c, 265 along b and 375 along a, with a harmonic mean of 273.", "In this method it has few carriers, whose number rests on a slight overlap of the bands, so these figures are only rough.", "The remaining notes are on the crystal's structure and ground state.", "The ground state's bands, in r²SCAN, touch or overlap only slightly, and that functional can close a real gap."]}, "run_times": {"this_property": ["r²SCAN single point with band energies, 16 runs (10 atoms, 240 k-points): from 9 s (bands at 77 k-points) to 45 s (bands at 1,601 k-points) on 16 vCPUs (AMD EPYC), summing to 8.1 min.", "BoltzTraP2, band interpolation and Boltzmann transport, 5 runs (10 atoms, 4 bands): from 3 s (77 irreducible k-points) to 49 s (2,970 irreducible k-points) on 4 vCPUs (AMD EPYC), summing to 68 s.", "BoltzTraP2, band interpolation and Boltzmann transport (10 atoms, 4 bands, 8,007 irreducible k-points): 3.9 min on 32 vCPUs (AMD EPYC).", "Together these used 4.3 vCPU-hours."]}}